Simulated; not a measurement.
{"formula": "GaSb", "space_group": "F-43m", "property": "a dopant's or impurity's charge states, levels and formation energy", "of": {"defect": "interstitial Ni"}, "series": ["Guests between the atoms in GaSb (F-43m)", "Ni between the atoms in different crystals"], "results": {"r²SCAN+rVV10": {"method": {"name": "r²SCAN+rVV10 supercell at one k-point, searched from several starting structures in PBEsol, with more supplied afterwards, corrected for its size, and set against HSE06's band edges, with the energies of the states that are stable or nearly so from a larger supercell of 128 atoms at four k-points", "program": "VASP 6.6.1 for the supercells and the alignment of the band edges, and our DFT code for the host's permittivities, gap in HSE06 and competing phases, with our own scripts for the search, the relaxations and the size correction", "known_error": "As it's run here, against 10 measured levels of interstitials (all in Si or Ge), this method was 0.08 eV off on average, or 7% of the gap (18% at worst), where guessing mid-gap is 27% off. Any that it didn't find in the gap (2) count as at its edge. That passed our mark. The tests of the method as it's run here weren't blind: the calculation, and our rules for which values count, were refined after results on those cases had been seen, though nothing was fitted to them. Formation energies were checked only for 8 interstitial 3d metals in Si, and were 0.43 eV (16%) from measured ones on average, and mostly too low.", "formation_energies": "They are VASP's, all raised by 0.03 eV, which is our DFT code's difference from it on single points at a charge of 0, each with its own elements. That is because VASP's PAW files here are lighter."}, "values": {"host_band_gap_in_HSE06_eV": 0.88, "stable_charges": [0], "further_charges_may_be_stable": true, "transition_levels": [], "formation_energy_with_fermi_level_at_valence_band_top_eV": {"+3": 2.72, "+2": 2.18, "+1": 2.03, "0": 1.97, "-1": 2.95, "-2": 3.78}, "formation_energy_with_fermi_level_in_mid_gap_eV": 1.97, "growth_for_these_energies": {"favours_the_defect": "most", "chemical_potentials_from_elements_at_0_K_eV": {"Ni": -0.53}, "in_equilibrium_with": ["solid NiSb₂ from the Materials Project", "solid Ni₂Ga₃ from the Materials Project"]}}, "bader_charges": {"method": "Bader's partition of r²SCAN+rVV10's density in our DFT code, on VASP's structures and spins, in units of e. They are usually much smaller than formal charges.", "by_the_cell's_charge": {"0": {"guest": -0.13, "nearest_neighbours": [{"element": "Ga", "count": 3, "mean_charge": 0.34, "in_the_perfect_crystal": 0.37}, {"element": "Sb", "count": 3, "mean_charge": -0.35, "in_the_perfect_crystal": -0.37}]}}}, "second_code": {"method": "Our DFT code repeated the stable states in r²SCAN+rVV10 as single points on VASP's structures and spins, with its own PAW files and its own energies of the elements. It then searched each for a lower electronic state, with the spin free and the atoms held. The structures, the band edges, any change in a larger supercell and any hydrogen-like estimate are taken from the first calculation, so those aren't checked.", "formation_energy_from_the_elements_in_mid_gap": {"VASP_eV": 1.4, "dft_eV": 1.43, "difference_as_percent": 2.2}, "search_by_charge": {"0": "It found no state more than 0.05 eV lower."}}}, "HSE06": {"method": {"name": "HSE06 supercell at one k-point, with the atoms relaxed from where r²SCAN+rVV10 left them after a search in PBEsol, and from the structures that were supplied afterwards, and corrected for its size, with r²SCAN+rVV10's changes of energy in a larger supercell of 128 atoms at four k-points", "program": "Our DFT code, after the semilocal runs in VASP 6.6.1, with our own scripts for the search, the relaxations and the size correction", "known_error": "As it's run here, against 9 measured levels of interstitials (all in Si or Ge), this method was 0.13 eV off on average, or 12% of the gap (28% at worst), where guessing mid-gap is 26% off. Any that it didn't find in the gap (2) count as at its edge. That missed our pass mark, since it lacked over a fifth of the levels. It gave no value for 1 more. The tests of the method as it's run here weren't blind: the calculation, and our rules for which values count, were refined after results on those cases had been seen, though nothing was fitted to them."}, "values": {"host_band_gap_eV": 0.88, "stable_charges": [1, 0], "transition_levels": [{"charges": "+1/0", "above_valence_band_eV": 0.29, "below_conduction_band_eV": 0.59}]}}, "DD-RSH-CAM": {"method": {"name": "DD-RSH-CAM supercell at one k-point, with the atoms relaxed from where r²SCAN+rVV10 left them after a search in PBEsol, and corrected for its size, with r²SCAN+rVV10's changes of energy in a larger supercell of 128 atoms at four k-points", "program": "Our DFT code, after the semilocal runs in VASP 6.6.1, with our own scripts for the search, the relaxations and the size correction", "known_error": "As it's run here, against 9 measured levels of interstitials (all in Si or Ge), this method was 0.23 eV off on average, or 20% of the gap (54% at worst), and mostly too high, where guessing mid-gap is 26% off. Any that it didn't find in the gap (2) count as at its edge. That missed our pass mark, since it lacked over a fifth of the levels. It gave no value for 1 more. The tests of the method as it's run here weren't blind: the calculation, and our rules for which values count, were refined after results on those cases had been seen, though nothing was fitted to them."}, "values": {"stable_charges": null, "transition_levels": null}}}, "formation_energy_from_the_elements_in_mid_gap": {"about": "The guest comes from its element at 0 K, and any atom that it replaces returns to its own, so no compound limits their chemical potentials. The Fermi level is in the middle of HSE06's gap, and each method has its own lowest charge there. The elements have r²SCAN's structures and magnetic orders in each method, but for weak moments and moves worth under 0.05 eV, and any change that r²SCAN found in a larger supercell is added in each, unless the notes on HSE06 say otherwise. Unless it's noted otherwise, the r²SCAN and rev-vdW-DF2 values are VASP's, shifted by our DFT code's difference from it on single points in r²SCAN. The HSE06 value comes from the same code and supercells as its levels, with no dispersion forces. The rev-vdW-DF2 value comes from single points in VASP on r²SCAN's structures and spins, at each charge within 0.5 eV of the lowest in r²SCAN. HSE06's and rev-vdW-DF2's formation energies haven't been checked against measurements. HSE06's value rests on elemental Ni, and a hybrid is poorly suited to a magnetic metal.", "r²SCAN+rVV10": {"program": "VASP, shifted towards our DFT code", "charge": 0, "energy_eV": 1.43}, "HSE06": {"program": "our DFT code", "charge": 0, "energy_eV": 1.19, "by_charge_with_fermi_level_at_valence_band_top_eV": {"+1": 0.9, "0": 1.19}}, "rev-vdW-DF2": {"program": "VASP, shifted towards our DFT code", "charge": 0, "energy_eV": 1.32}, "agreement": {"on_the_sign": "they agree", "spread_eV": 0.24, "spread_as_percent_of_the_mean_size": 18}}, "explaining_quantities": {"about": "These are for the first supercell, and the charges that came out stable, except those whose energy is only an estimate. Each functional relaxes from the last one's structure, and stops once it's predicted to gain under 8 meV more (16 in r²SCAN, after its first step), so distances may be a few hundredths of an Å off its own minimum, or still the last one's. One k-point can split bonds that should be equal, by as much as 6% for a soft centre in a narrow gap, and so a splitting of that size doesn't show a real distortion. A guest's move off its site may be false too. Orbitals are Kohn–Sham ones at the supercell's one k-point, which misses the band edges, and count from that functional's own valence-band top with no correction for the cell's charge, so they aren't transition levels. The nearest atoms needn't all be bonded.", "host_band_edges_on_r²SCAN+rVV10's_structure_with_the_mean_potentials_aligned": {"r²SCAN+rVV10": {"valence_band_top_eV": 0.0, "conduction_band_bottom_eV": 0.5}, "HSE06": {"valence_band_top_eV": -0.2, "conduction_band_bottom_eV": 0.67}}, "host_static_permittivity_in_r²SCAN_principal_values": [16.3, 16.3, 16.3], "r²SCAN+rVV10": {"moments_and_shares": "within VASP's atomic spheres", "by_charge": {"0": {"no_atom_moved_in_this_functional": true, "nearest_atoms_Å": {"Ga": [2.48, 2.49, 2.5], "Sb": [2.6, 2.6, 2.6]}, "largest_move_of_a_host_atom_Å": 0.09, "the_cell's_moment_μB": 0, "highest_filled_orbital": {"eV": -0.03, "percent_on_the_guest": 25}, "lowest_empty_orbital": {"eV": 1.2, "percent_on_the_guest": 5}}}}, "HSE06": {"moments_and_shares": "Hirshfeld's and Voronoi's, in our DFT code", "by_charge": {"+1": {"nearest_atoms_Å": {"Ga": [2.57, 2.58, 2.58], "Sb": [2.6, 2.61, 2.66]}, "largest_move_of_a_host_atom_Å": 0.11, "the_cell's_moment_μB": 1, "moment_on_the_guest_μB": 0.81, "highest_filled_orbital": {"eV": -0.23, "percent_on_the_guest": 1}, "lowest_empty_orbital": {"eV": 1.12, "percent_on_the_guest": 45}}, "0": {"nearest_atoms_Å": {"Ga": [2.49, 2.49, 2.51], "Sb": [2.6, 2.6, 2.6]}, "largest_move_of_a_host_atom_Å": 0.08, "the_cell's_moment_μB": 0, "highest_filled_orbital": {"eV": -0.12, "percent_on_the_guest": 9}, "lowest_empty_orbital": {"eV": 1.61, "percent_on_the_guest": 3}}}}}, "structure": {"host": {"relaxed_in": "r²SCAN+rVV10", "relaxed_by": "our DFT code", "cell": {"a": 6.105}, "sites": [["Ga", "4a", 0, 0, 0], ["Sb", "4c", 0.25, 0.25, 0.25]], "starting_structure": "a calculated one from the Materials Project"}, "defect_in_r²SCAN+rVV10": {"supercell_vectors_Å": [[9.157, 0.0, -9.157], [0.0, 9.157, -9.157], [9.157, 9.157, 0.0]], "the_16_nearest_atoms_from_the_guest_by_charge_Å": {"0": [["Ga", -0.78, -2.22, 0.78], ["Ga", 2.23, 0.78, 0.78], ["Ga", -0.79, 0.78, -2.24], ["Sb", 0.7, 2.4, -0.72], ["Sb", 0.71, -0.69, 2.41], ["Sb", -2.41, -0.69, -0.71], ["Sb", 0.72, -3.76, -0.74], ["Ga", 2.26, -2.25, -2.27], ["Sb", 3.78, -0.73, -0.73], ["Sb", 0.72, -0.73, -3.78], ["Sb", -2.32, 2.32, 2.32], ["Ga", -0.83, 3.89, 0.81], ["Ga", -0.83, 0.83, 3.9], ["Ga", -3.91, 0.84, 0.82], ["Sb", -2.32, -3.74, 2.31], ["Sb", 3.74, 2.32, 2.31]]}}}, "notes": {"on all the methods": ["Charges from +4 to −2 were calculated, in a supercell of 54 atoms whose images lie 12.9 Å apart. There, at one mean-value k-point, away from Γ, VASP relaxed 69 defect structures with PBEsol, and then, with r²SCAN+rVV10, the best at each charge that the defect held. A relaxation stops, often at its first step in the second functional, once it is predicted to gain under 4 meV more in the first or 8 meV in the second (16 after its first step), and that gain is counted. One that runs out of steps may have up to 50 meV left. The size correction (after Kumagai and Oba) uses a static permittivity of 16.3. Across a direct gap of only 0.53 eV that permittivity may be too large, and so the correction too small. Of the structures in PBEsol, 16 began from random places, at charges of +1 and 0. Where PBEsol left other forms near the best there, the lowest few were relaxed in r²SCAN+rVV10 too. Last, ten in PBEsol began from the best structure of a nearby charge, which led to a lower state at a charge of +2. That stage, with its finds carried to nearby charges, lowered the first supercell's own state by 0.39 eV at +2. Since the first supercell's size can decide between close structures, one more of them, at a charge of 0, was relaxed in r²SCAN+rVV10 in a larger one too. No clearly lower state came of that. After all that, two more structures were supplied, since other runs of ours suggested a lower state or a further stable charge. At −1 there was one that we had reached by relaxations, at this charge or others, from a starting structure with the guest in a host atom's place and that atom beside it. At −2 there was one that we had reached by relaxations, at this charge or others, from a structure that our searches by DFT had found for another guest in this crystal. Each was relaxed in r²SCAN+rVV10 in the first supercell and, if it was sound there, in the larger one, which decides. That lowered r²SCAN+rVV10's own state by 0.51 eV at −1 and 0.80 eV at −2. Each form that we had reached so was also tried in PBEsol at any nearby charge where it seemed promising, and only the best were supplied.", "But for what was supplied, only its likeliest places and some random ones were calculated, so a lower one may have been missed.", "A guest that takes a host atom's site, and leaves that atom between the others, can count as this defect too, but the search often misses such forms. The values aren't compared with those of the two as separate defects, which may cost less.", "Every value leaves out spin–orbit coupling, which in r²SCAN+rVV10 narrows the host's gap by 0.22 eV (42%).", "The host was relaxed with its symmetry kept. On a coarser k-mesh that both codes took, VASP's gap with the supercell's PAW files differs from our DFT code's in HSE06 by +0.007 eV (+0.8%), and in DD-RSH-CAM by +0.060 eV (+5.9%). The conduction-band bottom is set by our DFT code's gap, so depths below it from VASP's cells would change by as much against VASP's own.", "DD-RSH-CAM's share of exact exchange comes from the electronic permittivity in r²SCAN, and wasn't made self-consistent. Fitted to the screening in the random-phase approximation on r²SCAN's bands, its inverse range is 1.16 Å⁻¹.", "The search can still miss a lower structure. In 91 settled defects of a random sample, twelve further random starting structures at each charge that they held lowered the least energy at some Fermi level by over 0.1 eV in 11, in r²SCAN's first supercell. The median of those falls was 0.4 eV (17% of the gap), and the largest 1.9 eV. Counting unstable charges too, 27 of 424 states fell by over 0.1 eV. This record's values include no such further random structures.", "At a charge of +2, the search's last stage replaced its earlier state, for a gain of under 0.5 eV. That earlier state could still be the lower in a larger supercell or a hybrid.", "To scale any error here, 0.1 eV is 11% of this crystal's gap in HSE06. The tests and other runs of ours that the methods' notes cite mostly used earlier builds of the programs."], "on r²SCAN+rVV10": ["Aligned by the mean electrostatic potential, HSE06's valence-band top lies 0.20 eV below r²SCAN+rVV10's, and its conduction-band bottom 0.18 eV above r²SCAN+rVV10's, whose gap is 0.50 eV with the supercell's settings. Unless it is said below, a deep level stays put while those edges move, so its depth changes by that edge's shift.", "With r²SCAN+rVV10, VASP also relaxed the states that are stable or nearly so in a larger supercell, of 128 atoms whose images lie 17.3 Å apart, and corrected them likewise. That changed their energies by +0.04 eV at +2, +0.08 eV at +1, +0.09 eV at 0, +0.06 eV at −1 and +0.07 eV at −2. In that cell they and the perfect crystal were last relaxed with four k-points in place of one, which by itself changed their energies by up to 0.05 eV, except that a state with a trapped or a widely spread carrier kept one, and takes that change from a state without it. The results include those changes, while the structures are the first cell's. Any other charge takes the change of the nearest one that was repeated. Counting from the valence-band top, the first cell alone gave no level in the gap.", "The defect is neutral at every Fermi level, with no level in the gap. No positive state was found to be stable in the gap (though the crossing (+1/0) lies only 0.06 eV inside the valence band). No negative state was found to be stable in the gap (though the crossing (0/−2) lies only 0.03 eV inside the conduction band).", "At a charge of 0, it has 3 Ga at 2.49 Å and 3 Sb at 2.60 Å.", "At a charge of −2 it or the atoms near it can rearrange, but the best such structure that was found misses being stable by 0.06 eV where it comes nearest: it has 1 Ga at 2.31 Å and 4 Sb at 2.45 to 2.49 Å, and one Ga atom has moved 2.4 Å away from it.", "From its element at 0 K, whatever else that would form, it costs 0.53 eV less.", "Where Ni has a partly filled d or f shell, its levels are less sure, since r²SCAN misplaces such a shell. At a charge of +1 the defect misses being stable only because an empty level with a wide orbital is taken to move with the valence-band top. If that level is really the defect's own, the defect may turn positive in the gap after all.", "These numbers aren't settled, and are only for information. With the Fermi level at the valence-band top, the formation energy came out at 3.98 eV at a charge of +4.", "At a charge of +3, +2 and +1, where it isn't stable, the last carriers may be the band's own, which only so small a cell holds near the defect.", "The chemical potentials rest on energies at 0 K in r²SCAN+rVV10, by our DFT code, of the elements, the host and any competing phases, each relaxed within its symmetry and searched for lower magnetic states in small cells. Those phases were picked from lists of known and predicted crystals by earlier calculations and learned potentials' estimates, so one may have been missed. Unmeasured cells that seem to be only the host with a little of the guest weren't counted.", "Only the nearest neighbours are listed, so longer bonds may be left out."], "on HSE06": ["Our DFT code then relaxed the perfect cell and ten of the defect's structures in HSE06, on the same lattice but without dispersion forces. The perfect cell's atoms hardly moved. The valence-band top is the perfect cell's highest level, moved by HSE06's step from its k-point to the true top, and the gap of 0.9 eV is HSE06's by our DFT code.", "At each structure's end our DFT code searched for a lower electronic state, with the net spin free. The atoms were held in that search, so it can miss a state that is lower only once they have moved. At a charge of +4 it found a state 0.18 eV lower, with a net moment of 0.0 μB, which isn't counted, since a carrier is in a band or a wide orbital there, which gains too much by exchange with itself in so small a cell. At a charge of +2 it found a state 0.13 eV lower, with a net moment of 0.0 μB, which isn't counted, since a carrier is in a band or a wide orbital there, which gains too much by exchange with itself in so small a cell.", "Last, this hybrid relaxed the defect straight from each supplied structure. At −1 and −2 that gave the state that counts, whose gain on relaxing is from there.", "With r²SCAN+rVV10, VASP also relaxed the states that are stable or nearly so in a larger supercell, of 128 atoms whose images lie 17.3 Å apart, and corrected them likewise. That changed their energies by +0.04 eV at +2, +0.08 eV at +1, +0.09 eV at 0, +0.06 eV at −1 and +0.07 eV at −2. In that cell they and the perfect crystal were last relaxed with four k-points in place of one, which by itself changed their energies by up to 0.05 eV, except that a state with a trapped or a widely spread carrier kept one, and takes that change from a state without it. HSE06 wasn't run in that cell, and its energies at those charges are given the same changes. Any other charge takes the change of the nearest one that was repeated.", "As the Fermi level rises through the gap, the defect's charge goes from +1 to 0. (+1/0) lies 0.29 eV above the valence-band top and 0.59 eV below the conduction-band bottom. No negative state was found to be stable in the gap (though the crossing (0/−1) lies only 0.19 eV inside the conduction band).", "Counting from the valence-band top, the study from r²SCAN+rVV10's energies, in the same gap, has no level in the gap.", "At a charge of +1, with one unpaired electron and 78% of the atoms' spin on one Ni, it has 3 Ga at 2.58 Å and 3 Sb at 2.60 to 2.66 Å. At a charge of 0, it has 3 Ga at 2.50 Å and 3 Sb at 2.60 Å.", "At a charge of −2 it can rearrange, but the best such structure that was found misses being stable by 0.29 eV where it comes nearest: it has 1 Ga at 2.31 Å and 4 Sb at 2.45 to 2.49 Å, and one Ga atom has moved 2.4 Å away from it.", "In HSE06 some of the charge is in a band at a charge of +3, so that state is left out.", "The defect's own relaxation in HSE06 gained 0.02 eV at +4, 0.01 eV at +2, 0.15 eV at +1, 0.00 eV at 0, 0.03 eV at −1 and 0.01 eV at −2.", "At a charge of +1 the defect can capture an electron from the conduction-band bottom, which frees 0.59 eV. The atoms then move, by 2.1 amu^½ Å in mass-weighted distance, and give 0.14 eV to phonons, so the emission peaks at 0.45 eV. By the forces that set off that motion, the phonons' mean energy is 21 meV, and so the Huang–Rhys factor is 6.5. That makes the band 0.13 eV wide at half its height in the cold, and 0.20 eV at 300 K. The two states' parabolas cross 0.37 eV up, which is the classical barrier to capture without light. Any error in HSE06's gap passes into these energies. Stiff modes rule the phonons' mean energy, so the Huang–Rhys factor is a lower bound. This isn't the light of a transition within Ni's own d or f shells, which wasn't calculated. This hybrid's light, as it's calculated here, wasn't checked against measurement. This capture's relaxation rests on one k-point in the first supercell, and has no usable check on more. ", "Where Ni has a partly filled d or f shell, its levels are less sure, since its starting structures and spins come mostly from semilocal functionals, and a hybrid too can misplace such a shell.", "Only the nearest neighbours are listed, so longer bonds may be left out."], "on DD-RSH-CAM": ["Our DFT code then relaxed the perfect cell and eight of the defect's structures in DD-RSH-CAM, on the same lattice but without dispersion forces. The perfect cell's atoms hardly moved. The valence-band top is the perfect cell's highest level, moved by DD-RSH-CAM's step from its k-point to the true top, and the gap of 1.0 eV is DD-RSH-CAM's by our DFT code. DD-RSH-CAM's share of exact exchange falls from 100% at short range to 7% at long range, which is the inverse of the crystal's electronic permittivity, and is half way between at 0.4 Å.", "At each structure's end our DFT code searched for a lower electronic state, with the net spin free. The atoms were held in that search, so it can miss a state that is lower only once they have moved. At a charge of +4 it found a state 1.50 eV lower, with a net moment of 2.0 μB, which isn't counted, since a carrier is in a band or a wide orbital there, which gains too much by exchange with itself in so small a cell. At a charge of +2 it found a state 1.31 eV lower, with a net moment of 2.0 μB, which isn't counted, since a carrier is in a band or a wide orbital there, which gains too much by exchange with itself in so small a cell. At a charge of −1 the state that counts is that search's, with one unpaired electron, and lies 0.21 eV below the state with one unpaired electron from which the search began, which is part of its gain on relaxing. At a charge of −2 it found a state 0.16 eV lower, with a net moment of 0.0 μB, which isn't counted, since its own run didn't finish.", "This hybrid was run on no supplied structure.", "With r²SCAN+rVV10, VASP also relaxed the states that are stable or nearly so in a larger supercell, of 128 atoms whose images lie 17.3 Å apart, and corrected them likewise. That changed their energies by +0.04 eV at +2, +0.08 eV at +1, +0.09 eV at 0, +0.06 eV at −1 and +0.07 eV at −2. In that cell they and the perfect crystal were last relaxed with four k-points in place of one, which by itself changed their energies by up to 0.05 eV, except that a state with a trapped or a widely spread carrier kept one, and takes that change from a state without it. DD-RSH-CAM wasn't run in that cell, and its energies at those charges are given the same changes. Any other charge takes the change of the nearest one that was repeated. But the hybrid's state takes +0.09 eV at −1 and +0.09 eV at −2 instead, which is r²SCAN+rVV10's change for another of its structures or spins.", "Its levels in DD-RSH-CAM aren't settled, since not every run finished soundly.", "Counting from the valence-band top, the study from r²SCAN+rVV10's energies, in HSE06's gap of 0.9 eV, has no level in the gap.", "These further numbers aren't settled. A state at a charge of 0 isn't counted, since our DFT code's search led to an electronic state 0.36 eV lower, for which there is no sound result. If it is counted, then by DD-RSH-CAM's own states, at +4, +3, +2, +1, 0, −1 and −2, the charge is +1 throughout the gap, and the uncounted state at a charge of 0 misses being stable by 0.73 eV."]}, "run_times": ["HSE06 single point, with a search for lower states, in our DFT code, 2 runs (54 to 55 atoms): 186 to 275 s each on 8 vCPUs (AMD EPYC).", "HSE06 relaxation, with a search for lower states, in our DFT code, 9 runs (54 to 55 atoms): 132 to 5,842 s each on 8 vCPUs (AMD EPYC, Intel Xeon).", "HSE06 band edges of the host in our DFT code (2 atoms): 5 s on 16 vCPUs (AMD EPYC).", "DD-RSH-CAM single point, with a search for lower states, in our DFT code (54 atoms): 374 s on 8 vCPUs (AMD EPYC).", "DD-RSH-CAM relaxation, with a search for lower states, in our DFT code, 9 runs (54 to 55 atoms): 316 to 14,408 s each on 8 vCPUs (AMD EPYC, Intel Xeon).", "DD-RSH-CAM band edges of the host in our DFT code (2 atoms): 7 s on 16 vCPUs (AMD EPYC).", "HSE06 relaxation, with a search for lower states, in our DFT code, 2 runs (55 atoms): 16 to 23 s each on one H100.", "HSE06 single point of a reference in our DFT code (1 atoms): 94 s on 8 vCPUs (AMD EPYC).", "r²SCAN+rVV10 single point, with a search for lower states, in our DFT code, 2 runs (54 to 55 atoms): 52 to 105 s each on 8 vCPUs (AMD EPYC, Intel Xeon).", "r²SCAN+rVV10 single point of a reference in our DFT code (1 atoms): 5 s on 8 vCPUs (AMD EPYC)."]}